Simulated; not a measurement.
{"formula": "Ba2Pd2Bi", "space_group": "C2/c", "property": "plasma frequency and Fermi velocity", "method": {"name": "r²SCAN+rVV10", "program": "The DFT code and BoltzTraP2 26.3.1", "known_error": "In our tests on 28 metals, its plasma frequencies missed the measured ones by 13% in the median and were mostly too high, most of all in the magnets Fe and FeSn, at 1.7 and 2.6 times the measured."}, "notes": ["BoltzTraP2 interpolated the bands from 4426 irreducible k-points. The sums over the Fermi surface are at 300 K, without spin–orbit coupling. The plasma frequency is Drude's, unscreened. All electrons are taken to have one mean free path λ, which isn't calculated. Correlations that make electrons heavier are left out."], "values": {"plasma_frequency_eV": 1.97, "rms_fermi_velocity_1e5_m_per_s": 2.64, "resistivity_times_mean_free_path_1e-16_ohm_m2": 37.3, "lowest_plasma_frequency_eV": 1.31, "highest_plasma_frequency_eV": 2.45, "resistivity_times_mean_free_path_along_best_axis_1e-16_ohm_m2": 27.1, "resistivity_times_mean_free_path_along_worst_axis_1e-16_ohm_m2": 65.7}, "structure": {"cell": {"a": 10.621, "b": 6.142, "c": 8.879, "beta": 103.96}, "sites": [["Ba", "8f", 0.1471, 0.1545, 0.1485], ["Pd", "8f", 0.1373, 0.3696, 0.492], ["Bi", "4e", 0, 0.6565, 0.25]], "relaxed_in": "r²SCAN+rVV10", "starting_structure": "a calculated one from the Alexandria database"}, "ground_state": {"method": "r²SCAN+rVV10", "program": "dft", "energy_above_hull_meV_per_atom": 90, "magnetic_order": "none"}, "notes_on_the_results": {"notes": ["The plasma frequency is 2.45 eV at 13° from c, 1.98 at 13° from the normal to the bc plane and 1.31 along b, with a root mean square of 1.97. On their own k-mesh, these sums have 0.60 states per eV and atom at the Fermi level.", "The resistivity times λ is 27.1 × 10⁻¹⁶ Ω m² at 15° from c, 35.3 at 15° from the normal to the bc plane and 65.7 along b, with a harmonic mean of 37.3."]}, "run_times": {"this_property": ["r²SCAN+rVV10 single point with band energies, 13 runs (10 atoms, 192 k-points): from 19 s (bands at 204 k-points) to 91 s (bands at 1,107 k-points) on 16 vCPUs (Intel Xeon), summing to 12 min.", "BoltzTraP2, band interpolation and Boltzmann transport, 4 runs (10 atoms, 3 bands): from 2 s (85 irreducible k-points) to 8 s (1,507 irreducible k-points) on 4 vCPUs (Intel Xeon), summing to 16 s.", "BoltzTraP2, band interpolation and Boltzmann transport (10 atoms, 3 bands, 4,426 irreducible k-points): 43 s on 32 vCPUs (AMD EPYC).", "Together these used 3.7 vCPU-hours."]}}